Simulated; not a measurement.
{"formula": "ZnSeF", "space_group": "C2", "property": "spontaneous polarisation and its reversal", "method": {"name": "r²SCAN, by the Berry phase along a path from a relaxed non-polar structure, at 0 K", "program": "The DFT code, with our own scripts for that structure, the path, the branch and the barrier", "known_error": "In our tests on 22 ferroelectric phases, the polarisation at 0 K was typically 28% from the one measured at finite temperature and usually too high, by half or more in all five with barriers under 5 meV per atom. At worst it was 6.6 times the measured one in SrBi₂Ta₂O₉ and 3.5 times in Sn₂P₂S₆, or 1.9 and 2.3 times other published values, which we took up only after seeing those misses. No measurement tests the barrier or the field."}, "notes": ["The polarisation is the change from the reference, a non-polar structure halfway to the reversed crystal, on the one branch that the Berry phase follows over 6 points of a path from there to the crystal, which are interpolated and not relaxed. It is the charge that this route carries, and one that moves other atoms, or turns whole molecules, can give another size or the opposite sign.", "The reference was relaxed with its symmetry held, and is given with its own axes, origin and order of sites.", "The shifts of the crystal's sites run from the reference to the crystal, and are measured from the mean of the F atoms.", "The reference is the top of the path. Another route could be easier.", "The ideal field comes from the path's steepest slope of the energy against the polarisation, with the whole crystal turning over at once. Real crystals switch at far lower fields, by moving the walls between domains, if they don't break down first.", "The search went on to far references, which take a large shear, or a shift of over 1.2 Å for some atom or 0.56 Å as a root mean square.", "Of six far references that were found, DFT was given only the two that a learned potential, PET-OMat, chose after relaxing each itself. No value here is the potential's.", "References were sought only in the crystal's primitive cell. An antipolar order that needs a larger cell wasn't tried, and could lie far lower, even below the crystal.", "The remaining notes are on the crystal's structure and ground state.", "The gap in r²SCAN is typically 20 to 30% too narrow, by our tests."], "values": {"spontaneous_polarisation_μC_per_cm2": 47.8, "switching_barrier_upper_bound_meV_per_atom": 131, "polar_well_depth_upper_bound_meV_per_atom": 131, "ideal_switching_field_upper_bound_MV_per_cm": 34.1, "its_components_along_the_axes_μC_per_cm2": {"b": -47.8}, "quanta_between_branches_μC_per_cm2": {"b": 80.8}, "shifts_along_the_polarisation_Å": {"Zn": 0.84, "Se": -0.03, "F1": 0.1, "F2": -0.1}, "reference_band_gap_eV": 1.42, "reference_energy_above_the_crystal_meV_per_atom": 131, "reference_structure": {"space_group": "C2/m", "cell": {"a": 8.895, "b": 5.783, "c": 6.412, "beta": 125.63}, "sites": [["Zn", "4i", 0.1373, 0, 0.3615], ["Se", "4i", 0.4621, 0, 0.6523], ["F", "2a", 0, 0, 0], ["F", "2c", 0, 0, 0.5]]}}, "structure": {"cell": {"a": 8.45, "b": 6.36, "c": 5.956, "beta": 127.99}, "sites": [["Zn", "4c", 0.1335, 0, 0.3747], ["Se", "4c", 0.0276, 0.6367, 0.3248], ["F", "2a", 0, 0.1161, 0], ["F", "2b", 0, 0.1477, 0.5]], "relaxed_in": "r²SCAN", "starting_structure": "a calculated one from the Alexandria database"}, "ground_state": {"method": "r²SCAN", "program": "dft", "energy_above_hull_meV_per_atom": 117, "magnetic_order": "none"}, "notes_on_the_results": {"notes": ["The path has a gap at every point that was calculated.", "A far one, in space group I2_12_12_1, lies 145 meV per atom above the crystal. It gives no polarisation, since it has no gap, or one under 0.15 eV, in r²SCAN (whose gaps are usually too narrow).", "A far one, in space group Imma, lies 203 meV per atom above the crystal. It gives no polarisation, since it has no gap, or one under 0.15 eV, in r²SCAN (whose gaps are usually too narrow)."]}, "run_times": {"this_property": ["r²SCAN relaxation, 6 runs (6 atoms): from 11 s (72 k-points, 2 steps) to 41 s (288 k-points, 8 steps) on 4 vCPUs (Intel Xeon), summing to 2.7 min.", "r²SCAN relaxation, 2 runs (6 atoms): 20 s (9×9×9 k-mesh, 7 steps) and 23 s (294 k-points, 5 steps) on 16 vCPUs.", "r²SCAN single point with band energies, 3 runs (6 atoms, 75 k-points): from 10 s (bands at 15 k-points) to 21 s (bands at 146 k-points) on 4 vCPUs (Intel Xeon), summing to 45 s.", "r²SCAN single point with Berry-phase polarisation, 6 runs (6 atoms, 7×7×7 k-mesh): 22 to 29 s each on 4 vCPUs (Intel Xeon), summing to 2.6 min.", "The learned potential PET-OMat, screening of polarisation-switching paths (6 atoms, 6 paths): 22 s on 4 vCPUs (AMD EPYC).", "r²SCAN single point (6 atoms, 640 k-points): 32 s on 4 vCPUs (Intel Xeon).", "Together these used 39 vCPU-minutes."]}}